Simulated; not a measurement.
{"formula": "In(NH3)(NH2)F2", "space_group": "P2_1/c", "property": "spin–orbit splittings at the band edges", "method": {"name": "r²SCAN with spin–orbit coupling", "program": "dft", "known_error": "In our tests on 11 semiconductors with no atom heavier than tellurium, r²SCAN's split-off energies were typically 5% under the measured ones (in Carrier and Wei, arXiv:cond-mat/0403409), while its gaps are usually too narrow, and its spin splittings have had only one test against measurement (Sakano et al., arXiv:1205.3005)."}, "notes": ["The bands, and so the gap, were made self-consistent with spin–orbit coupling, with no atom moved.", "The crystal has an inversion, which with time reversal keeps every level twofold, so no band's spins are split.", "The remaining notes are on the crystal's structure and ground state.", "The gap in r²SCAN+rVV10 is typically 20 to 30% too narrow, by our tests."], "values": {"r²SCAN_gap_without_the_coupling_eV": 4.26, "r²SCAN_gap_with_the_coupling_eV": 4.26, "valence_top_at": "Γ", "conduction_bottom_at": "Γ", "valence_spin_splitting_meV": 0, "valence_spin_splitting_coefficient_α_eV_Å": 0, "conduction_spin_splitting_meV": 0, "conduction_spin_splitting_coefficient_α_eV_Å": 0}, "structure": {"cell": {"a": 7.685, "b": 5.384, "c": 10.854, "beta": 128.69}, "sites": [["In", "4e", 0.2159, 0.0711, 0.3556], ["N", "4e", 0.0192, 0.1413, 0.858], ["N", "4e", 0.3587, 0.1737, 0.7765], ["H", "4e", 0.0604, 0.7175, 0.6029], ["H", "4e", 0.1219, 0.0071, 0.9385], ["H", "4e", 0.2662, 0.1343, 0.6594], ["H", "4e", 0.3954, 0.006, 0.8325], ["H", "4e", 0.4917, 0.754, 0.1843], ["F", "4e", 0.1848, 0.6546, 0.0005], ["F", "4e", 0.4753, 0.6916, 0.9145]], "relaxed_in": "r²SCAN+rVV10", "starting_structure": "a calculated one from the Materials Project"}, "ground_state": {"method": "r²SCAN+rVV10", "program": "dft", "energy_above_hull_meV_per_atom": 0, "magnetic_order": "none"}, "notes_on_the_results": {"notes": ["Without the coupling, neither edge is a threefold level that lies clear of the other bands, so no split-off energy is given."]}, "run_times": {"this_property": ["r²SCAN single point (40 atoms, 32 k-points): 19 s on 4 vCPUs (AMD EPYC).", "r²SCAN single point (40 atoms, 120 k-points): 7 s on 16 vCPUs (AMD EPYC).", "r²SCAN single point with band energies, 2 runs (40 atoms, 32 k-points): 7 s (bands at 5 k-points) and 16 s (bands at 84 k-points) on 16 vCPUs (AMD EPYC).", "r²SCAN+SOC single point with band energies (40 atoms, 32 k-points, with a search for the band edges over many further k-points): 23 s on 16 vCPUs (AMD EPYC).", "Together these used 15 vCPU-minutes."]}}